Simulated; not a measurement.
{"title": "Ca dissolved in PtAl₂", "series": ["Ca in intermetallic compounds, on a host atom's site", "Guests in PtAl₂, on the Al site", "Guests in PtAl₂, on the Pt site"], "method": "Plane-wave PAW DFT in our DFT code, in a neutral periodic cell of the ideal crystal, of fixed size, at 0 K, with no zero-point energy or spin–orbit coupling. The learned potential PET-OMat-S 1.0 proposed starting structures, and gives none of the values. r²SCAN relaxed them with quicker settings: a 2×2×2 k-mesh, a smearing of 0.2 eV, coarser grids, larger cores for a host's late metals, and plane waves that fade out around 390 eV. r²SCAN's energies are single points at those structures, on a 6×6×6 mesh (interpolated from a coarser one) with that cutoff at 570 eV and a search for lower electronic and magnetic states, and are extrapolated from a smearing of 0.1 eV to none. PBEsol, RPBE and optB86b-vdW gave single points on the coarse mesh, with spin only where r²SCAN has moments and with those structures stretched to each one's own lattice, and take r²SCAN's correction for the mesh.", "definitions": "A solution energy is that of putting one guest atom in the crystal, and is positive where that costs energy. The guest comes from face-centred cubic Ca. A removed host atom goes to a reservoir at either of two limits. Each is where the host meets that pure element (face-centred cubic Pt; face-centred cubic Al) or, if that comes first, where the other element's vacancies cost nothing. Each method has its own limits, which are named as in r²SCAN. These are outer bounds, which ignore antisites, the host's other compounds and any that the guest would form. A relaxation volume is by how much the defect would swell a free crystal, from the cell's pressure. The strain energy is roughly what that swelling would take off the solution energy, and hasn't been taken off. A route's highest saddle includes the making of any vacancy, and so is its activation energy in equilibrium, along its easiest direction. Routes and sites that aren't listed aren't compared, and may be lower.", "known_errors": "These solution energies haven't been checked against measurements. In compounds, activation energies were on average 51% off the measured ones, and 9 of 10 were too high. That misses our mark for the values. In tests, a final mesh 1.6 times as dense moved 9 solution energies by 0.03 eV on average (0.9% of their size, and 0.06 eV at most). Cells of twice the size moved 15 solution energies by 0.05 eV on average (1.4% of their size, and 0.19 eV at most). VASP in our DFT code's place moved 9 solution energies by 0.01 eV on average (0.3% of their size, and 0.03 eV at most).", "host": {"name": "PtAl₂", "structure": "fluorite", "space_group": "Fm-3m (225)", "r²SCAN lattice constants, Å": [5.906, 5.906, 5.906], "r²SCAN bulk modulus, GPa": 141, "supercell": "96 sites, at least 11.81 Å from their images", "formation energy, eV per atom": {"r²SCAN": -0.97, "PBEsol": -0.87, "RPBE": -0.88, "optB86b-vdW": -0.88}, "r²SCAN mean Bader charges, e": {"Pt": -4.03, "Al": 2.02}, "r²SCAN chemical potentials, in eV from the pure elements'": {"Pt-rich": {"Pt": 0.0, "Al": -1.45}, "Al-rich": {"Pt": -2.9, "Al": 0.0}}}, "sites": {"on the Pt site": {"solution energy, eV": {"against pure Pt": {"r²SCAN": 3.85, "PBEsol": 3.55, "RPBE": 3.71, "optB86b-vdW": 3.67}, "Pt-rich": {"r²SCAN": 3.85, "PBEsol": 3.55, "RPBE": 3.71, "optB86b-vdW": 3.67}, "Al-rich": {"r²SCAN": 0.95, "PBEsol": 0.95, "RPBE": 1.07, "optB86b-vdW": 1.01}}, "agreement": "r²SCAN, PBEsol, RPBE and optB86b-vdW put its value against pure Pt from 3.55 to 3.85 eV, a spread of 8% of r²SCAN's value.", "in r²SCAN": {"guest's nearest atoms' distances, Å": {"Pt": [2.97, 2.97, 2.97], "Al": [2.98, 2.98, 2.98, 3.22, 3.51, 3.51, 3.51, 3.56, 3.56, 3.56]}, "guest's Bader charge, e": 1.33, "guest's Bader volume, Å³": 14.0, "guest's moment, μB": 0.0, "relaxation volume, Å³": 12.2, "those distances in the perfect crystal, Å": {"Al": [2.56, 2.56, 2.56, 2.56, 2.56, 2.56, 2.56, 2.56]}, "guest's distance from the site, Å": 1.7, "largest move of a host atom, Å": 2.36, "strain energy of the fixed cell, eV": 0.04, "atoms around the guest (x y z from it, Å)": "Pt 1.99 0.96 -1.99; Pt 1.99 -1.99 0.96; Pt -0.96 -1.99 -1.99; Al 0.74 2.78 -0.74; Al 0.74 -0.74 2.79; Al -2.79 -0.74 -0.74; Al 1.86 -1.86 -1.86; Al 0.54 2.45 2.45"}}, "on the Al site": {"solution energy, eV": {"against pure Al": {"r²SCAN": 1.17, "PBEsol": 1.11, "RPBE": 1.14, "optB86b-vdW": 0.98}, "Pt-rich": {"r²SCAN": -0.28, "PBEsol": -0.19, "RPBE": -0.18, "optB86b-vdW": -0.35}, "Al-rich": {"r²SCAN": 1.17, "PBEsol": 1.11, "RPBE": 1.14, "optB86b-vdW": 0.98}}, "agreement": "r²SCAN, PBEsol, RPBE and optB86b-vdW put its value against pure Al from 0.98 to 1.17 eV, a spread of 16% of r²SCAN's value.", "in r²SCAN": {"guest's nearest atoms' distances, Å": {"Pt": [2.72, 2.72, 2.72, 2.72], "Al": [3.07, 3.07, 3.07, 3.07, 3.07, 3.07]}, "guest's Bader charge, e": 1.29, "guest's Bader volume, Å³": 12.2, "guest's moment, μB": 0.0, "relaxation volume, Å³": 13.3, "those distances in the perfect crystal, Å": {"Pt": [2.56, 2.56, 2.56, 2.56], "Al": [2.95, 2.95, 2.95, 2.95, 2.95, 2.95]}, "guest's distance from the site, Å": 0.0, "largest move of a host atom, Å": 0.17, "strain energy of the fixed cell, eV": 0.05, "atoms around the guest (x y z from it, Å)": "Pt 1.57 -1.57 -1.57; Pt 1.57 1.57 1.57; Pt -1.57 1.57 -1.57; Pt -1.57 -1.57 1.57; Al 0.00 0.00 -3.07; Al 0.00 -3.07 0.00; Al -3.07 0.00 0.00; Al 3.07 0.00 0.00; Al 0.00 3.07 0.00; Al 0.00 0.00 3.07"}}}, "compared": {"Pt-rich": {"lowest of these sites": {"r²SCAN": "Al site", "PBEsol": "Al site", "RPBE": "Al site", "optB86b-vdW": "Al site"}, "each route's highest saddle over the guest on its lowest site, eV": {"by Al vacancies": {"r²SCAN": 1.39, "PBEsol": 1.54, "RPBE": 1.08, "optB86b-vdW": 1.34}}}, "Al-rich": {"lowest of these sites": {"r²SCAN": "Pt site", "PBEsol": "Pt site", "RPBE": "Pt site", "optB86b-vdW": "Al site"}, "each route's highest saddle over the guest on its lowest site, eV": {"by Al vacancies": {"r²SCAN": 3.06, "PBEsol": 3.0, "RPBE": 2.48, "optB86b-vdW": 2.67}}}}, "run_times": ["r²SCAN relaxation of the perfect supercell, in our DFT code (96 atoms): 54 s on 16 vCPUs (Intel Xeon).", "r²SCAN single points at the full cutoff, on the fine mesh with a search for lower electronic states, and on the coarse mesh, in our DFT code, 3 runs (96 atoms): 28 to 35 s each on one H100.", "single points in PBEsol, RPBE, optB86b-vdW, in our DFT code, 3 runs (96 atoms): 9 to 12 s each on one H100.", "relaxations of a reference crystal or molecule in each functional, in our DFT code, 8 runs (1 to 4 atoms): 6 to 19 s each on 8 vCPUs (AMD EPYC, AMD EPYC 9755, Intel Xeon Platinum 8488C).", "a search for single sites' forms with the learned potential PET-OMat-S 1.0, which only proposes structures, 2 runs (96 atoms): 33 to 53 s each on 4 vCPUs (Intel Xeon).", "r²SCAN relaxations of one site, in our DFT code, 2 runs (96 atoms): 39 to 95 s each on 8 vCPUs (AMD EPYC 9755)."]}